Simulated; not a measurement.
{"formula": "MnSO4", "space_group": "Cmcm", "property": "magnetic ground state among collinear orders", "method": {"name": "r²SCAN+U (U = 1.7 eV on Mn)", "program": "dft", "known_error": "On oxides and halides with a U in our tests, it told rightly whether a magnet has a net moment or is an antiferromagnet in 158 of 184, missed measured ordered moments by 0.3 μB on average, and gave an order to 10 of 11 that really have none."}, "notes": ["The moments are spins alone, and a site's is that within a sphere whose radius is about 0.4 of its atom's shortest bond.", "In our tests on oxides of divalent Mn or Ni, the gap in r²SCAN with a U was mostly too narrow, by up to 1.8 eV."], "caution": "Some of these results are doubtful; see the notes after them.", "structure": {"cell": {"a": 5.287, "b": 8.078, "c": 6.827}, "sites": [["Mn", "4a", 0, 0, 0], ["S", "4c", 0, 0.3535, 0.25], ["O", "8f", 0, 0.2543, 0.0711], ["O", "8g", 0.2301, 0.4621, 0.25]], "relaxed_in": "r²SCAN+U (U = 1.7 eV on Mn)", "starting_structure": "a measured one from the Crystallography Open Database"}, "values": {"magnetic_order": "antiferromagnetic", "kind_of_order_is_decided_in_this_method": true, "net_moment_μB_per_formula_unit": 0.0, "site_moments_μB": {"Mn": [4.24, -4.24]}, "list_of_orders": [{"order": "the ground state's order (spins opposed in all of the Mn–Mn pairs at 3.41 Å and none at 4.83 Å)", "energy_meV_per_magnetic_atom": -4.8}, {"order": "spins opposed in all of the Mn–Mn pairs at 3.41 Å and half at 4.83 Å", "energy_meV_per_magnetic_atom": -4.0}, {"order": "spins opposed in none of the Mn–Mn pairs at 3.41 Å and all at 4.83 Å", "energy_meV_per_magnetic_atom": -4.0}, {"order": "spins opposed in half of the Mn–Mn pairs at 3.41 Å and half at 4.83 Å", "energy_meV_per_magnetic_atom": -3.9}, {"order": "parallel spins", "energy_meV_per_magnetic_atom": 0}]}, "measured": ["The measured magnetic order is antiferromagnetic, in a cycloidal spiral, at 4.2 K, by neutron diffraction, on a polycrystal (Will et al., Journal of Applied Physics, 1965).", "The measured ordered moment of its Mn atoms is 4.8 μB, at 4.2 K, by neutron diffraction, on a polycrystal (Will et al., Journal of Applied Physics, 1965).", "A real order can be non-collinear, or repeat over a longer distance than any of the few arrangements that are calculated.", "An ordered moment that is measured by neutrons includes the orbital part, and in an antiferromagnet is lowered by zero-point fluctuations of the spins, while a calculated one is the spin within a sphere."], "ground_state": {"method": "r²SCAN+U", "program": "dft", "energy_above_hull_meV_per_atom": 0}, "notes_on_the_results": {"notes": ["By their coarse meshes of k-points, the list's energies can be several meV off.", "Spins are opposed in all of the Mn–Mn pairs at 3.41 Å and in none at 4.83 Å. The spins form alternating (001) layers, 3.4 Å apart.", "This is the lowest state found from nine collinear starts. The list's distances and energies, per Mn, are from rougher runs with fewer k-points, on the structure relaxed from parallel spins. With the full k-points, and relaxed only where that promised a gain, this state lies 4.8 meV per Mn below parallel spins. In rougher runs, whose k-points may differ, another magnetic order has nearly the lowest one's energy, and a gap in r²SCAN+U that is about 0.6 eV narrower. The list leaves out further states, from −3.6 up."]}}